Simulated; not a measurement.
{"material": "amorphous Zn₆₇W₂₀Ge₁₃ oxide", "nominal_atomic_percent": {"Ge": 5.14, "O": 60.47, "W": 7.91, "Zn": 26.48}, "how_its_cells_were_made": "The learned potential PET-MAD-S 1.6 cooled 6 melts of about 100 atoms (starting temperature 2500 to 4200 K) at 55 to 93 K/ps, with its pressure corrected to DFT's, to 45% of their starting temperature, and then to 300 K in a few ps. VASP, in r²SCAN+rVV10 without spin, then relaxed each glass's atoms and volume at 0 K. Springs kept the hot anions from pairing. So fast a quench leaves more disorder than a real glass has, and the composition may really crystallise or unmix.", "cell": "Number 6 of 6. One cell's values scatter about the glass's.", "atoms_in_the_cell": {"Ge": 6, "O": 59, "W": 7, "Zn": 26}, "structure": {"method": "A learned potential's quench, last relaxed in r²SCAN+rVV10 by our DFT code.", "cubic_cell_side_angstrom": 10.795, "positions_angstrom": {"Ge": [[1.27, 8.58, 6.66], [6.53, 10.55, 4.65], [8.98, 1.89, 8.48], [0.32, 5.04, 2.09], [9.08, 10.44, 3.06], [9.64, 9.7, 8.56]], "O": [[9.62, 8.81, 2.56], [3.49, 9.69, 10.21], [1.58, 6.9, 9.89], [8.86, 0.28, 7.8], [1.34, 9.29, 0.74], [6.74, 1.51, 4.75], [9.8, 5.96, 2.85], [4.16, 3.53, 3.12], [5.72, 10.53, 0.05], [8.85, 8.23, 8.09], [4.22, 8.53, 1.58], [4.0, 0.1, 7.43], [10.18, 1.5, 5.78], [8.06, 0.39, 1.87], [2.9, 8.27, 7.39], [0.05, 1.81, 0.62], [1.79, 4.11, 9.12], [0.81, 3.64, 3.05], [6.82, 4.61, 2.64], [2.68, 2.49, 6.92], [7.18, 7.28, 3.4], [9.59, 10.06, 10.27], [5.8, 4.43, 10.69], [0.83, 6.87, 7.0], [5.54, 7.04, 6.56], [1.72, 6.12, 2.17], [9.16, 3.44, 4.21], [0.58, 9.43, 8.16], [9.81, 5.28, 8.38], [8.08, 2.03, 9.99], [4.27, 5.59, 1.63], [4.79, 2.26, 9.05], [5.87, 8.89, 8.7], [3.19, 0.67, 1.74], [1.75, 1.79, 4.46], [5.72, 4.31, 5.53], [8.71, 6.56, 5.43], [5.7, 2.32, 1.37], [2.1, 1.37, 9.67], [7.03, 6.0, 8.69], [8.13, 2.92, 7.33], [2.48, 3.2, 0.85], [4.24, 1.04, 4.86], [5.7, 10.04, 3.2], [4.28, 7.19, 10.1], [6.74, 7.97, 0.41], [9.35, 7.14, 0.2], [1.8, 10.38, 6.03], [4.54, 6.67, 4.21], [8.26, 10.1, 4.56], [10.48, 0.65, 3.25], [10.57, 2.48, 8.79], [2.27, 9.42, 3.32], [0.06, 4.49, 0.45], [4.0, 5.3, 7.76], [2.9, 5.2, 5.4], [6.12, 9.39, 5.86], [0.5, 3.99, 5.87], [0.24, 8.69, 5.2]], "W": [[5.33, 8.79, 10.37], [1.25, 2.71, 10.45], [5.42, 4.15, 1.68], [2.82, 9.73, 1.69], [4.59, 5.67, 5.82], [0.08, 2.75, 4.7], [3.05, 0.94, 6.17]], "Zn": [[8.24, 5.24, 3.93], [10.31, 8.74, 0.7], [2.56, 2.37, 2.68], [0.83, 10.38, 4.32], [6.25, 2.46, 10.15], [9.16, 0.98, 0.44], [9.71, 6.72, 7.06], [3.53, 3.47, 8.41], [2.33, 6.3, 8.14], [5.24, 2.71, 4.5], [5.28, 5.75, 9.26], [10.0, 7.49, 4.14], [6.09, 0.48, 1.78], [8.21, 7.33, 1.8], [8.29, 2.2, 5.53], [5.45, 7.98, 3.04], [1.97, 8.79, 9.47], [7.99, 7.32, 9.61], [10.63, 5.98, 10.01], [3.09, 5.47, 3.39], [8.01, 4.63, 8.07], [4.72, 8.89, 7.09], [7.15, 7.72, 5.42], [3.94, 0.64, 9.48], [2.85, 6.43, 0.52], [0.39, 4.04, 7.75]]}}, "density": {"method": "The volume that VASP's r²SCAN+rVV10 gave after the learned potential's quench.", "known_error": "It was 4% from the measured density (root mean square) in 45 oxide glasses and dense films.", "g_per_cm3": 5.76}, "thermal_conductivity": {"method": "Calculated by the harmonic theory of Allen and Feldman, in r²SCAN+rVV10 without spin, by our plane-wave PAW DFT code. That relaxed the cell's atoms again at its volume, to 0.003 eV/Å, and found its force constants by perturbation theory, at 500 eV and Γ. They were interpolated to 4×4×4 wavevectors, with the long-ranged forces of the Born charges. A mode's diffusivity sums its couplings to the others by the heat flux, and we gave that sum's delta function a Gaussian's standard deviation of 0.99 meV, which is four spacings of the lower half of the modes. The modes have Bose–Einstein statistics, and the structure is frozen at every temperature. Anharmonicity, the long free paths of sound waves, any electrons' heat and a film's interfaces are left out.", "known_error": "It usually reads low, and it failed its check on films. For about 55 bulk oxide glasses at room temperature, it gave a median 0.8 of the measured value, and 0.65 to 1.1 for eight in ten. About a quarter of those were measured as diffusivities, which we multiplied by our own heat capacities. For 19 oxide and nitride films the median was 0.8 too, but that range was 0.5 to 1.6, and it predicted the changes between one laboratory's films no better than assuming none. In–Zn and In–Ga–Zn oxides read 0.45 to 0.75, and no oxide of Hf or Zr could be checked. Other temperatures are nearly unchecked, and the cold values can be much lower still, as Si₃N₄'s was at 100 K.", "at_300_k_w_per_m_k": 0.633, "along_x_y_and_z_at_300_k_w_per_m_k": [0.624, 0.64, 0.635], "by_temperature_w_per_m_k": {"100 K": 0.388, "150 K": 0.489, "200 K": 0.555, "250 K": 0.6, "300 K": 0.633, "400 K": 0.675, "500 K": 0.698, "600 K": 0.713}}, "dielectric_response": {"method": "Perturbation theory in r²SCAN+rVV10 by our DFT code, on a shifted 2×2×2 mesh, with the ions' part from the harmonic modes at Γ. One soft mode can dominate that part in a cell.", "known_error": "These weren't themselves checked against measurements. In 356 oxide cells both constants were a median 2% above those of a method in VASP, whose static constant erred by about 25% against measured oxides. That one was 1.6 to 1.8 times too high for five of nine films with much La or Zr, and only 0.4 to 0.6 of the four highest measured constants, those of Nb₂O₅, SrTa₂O₆, LaLuO₃ and a bismuth borate.", "electronic_dielectric_constant": 3.77, "static_dielectric_constant": 13.5, "mean_born_charges_e": {"Ge": 3.37, "O": -1.94, "W": 5.2, "Zn": 2.22}}, "run_times": ["r²SCAN+rVV10 relaxation, perturbation theory with a field and Allen–Feldman sums in our DFT code (98 atoms): 589 s on 16 vCPUs (AMD EPYC)."]}